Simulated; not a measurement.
{"formula": "Cu5SiSb", "space_group": "P4/mmm", "property": "optical response and colour of a metal", "method": {"name": "r²SCAN", "program": "dft", "known_error": "In our tests on 21 metals, its reflectance near 633 nm missed the measured one by 4 percentage points in the median, but by 19 to 28 in copper, TiN and AuAl₂, and in an earlier test by 38 in VN."}, "notes": ["The spectrum is that of independent particles, without local fields or spin–orbit coupling. The free electrons' damping isn't calculated, but taken as 0.1 eV. The transitions between bands are smeared by 0.1 eV, and their lifetimes, which would smooth peaks and dips, are left out.", "A reflectance is a flat surface's at normal incidence, and the colour is that of its mirror reflection in daylight. They and ε are means over polarisations. The film is free-standing and has that mean ε, and the sunlight is AM1.5G. The sphere is far smaller than the wavelength, and a value for a range is a mean over photon energy. The dip is the lowest clear local minimum from 390 to 750 nm, and its place is only rough.", "r²SCAN puts the filled d bands of Cu too high, so any transitions from them begin too low, in a true metal by some tenths of an eV.", "The lowest plasmon is taken as the first energy at which ε₁ rises through zero with an ε₂ under 2, or under 5 if that zero is sharp. The strongest peak of energy loss can lie far higher."], "structure": {"cell": {"a": 4.028, "c": 6.073}, "sites": [["Cu", "1a", 0, 0, 0], ["Cu", "4i", 0, 0.5, 0.2928], ["Si", "1b", 0, 0, 0.5], ["Sb", "1c", 0.5, 0.5, 0]], "relaxed_in": "r²SCAN", "starting_structure": "a calculated one from the Alexandria database"}, "values": {"unscreened_plasma_energy_of_free_electrons_eV": 6.72, "least_unscreened_plasma_energy_over_polarisations_eV": 5.06, "polarisation_of_plasmon_and_onset": "across c", "lowest_plasmon_eV": 1.88, "interband_onset_eV": null, "width_of_clear_window_above_plasmon_eV": 0.0, "reflectance_percent": {"450 nm": 53, "550 nm": 40, "633 nm": 33, "650 nm": 33}, "permittivity_at_633_nm": {"ε1": 4.5, "ε2": 8.8}, "dip_in_reflectance": {"wavelength_nm": 640, "reflectance_percent": 33}, "interband_ε2": {"0.5 eV": 36, "0.75 eV": 21, "1 eV": 9.8, "1.25 eV": 6.7, "1.5 eV": 5.4, "2 eV": 8.9, "3 eV": 21, "5 eV": 6.6}, "colour_CIELAB": {"L*": 69, "a*": -1, "b*": -14, "C*": 14}, "sunlight_absorbed_by_an_opaque_piece_percent": 38, "daylight_through_a_10_nm_film_percent": 34, "width_of_hyperbolic_range_eV": 0.0, "absorption_of_a_small_sphere_in_water_um2_per_um3": {"400 to 700 nm": 14, "700 to 1350 nm": 8.5}, "mean_interband_ε2_from_800_to_2500_nm": 14}, "ground_state": {"method": "r²SCAN", "program": "dft", "energy_above_hull_meV_per_atom": 101, "magnetic_order": "none"}, "notes_on_the_results": {"notes": ["The free electrons' plasma energy is 6.72 eV (7.4 across c and 5.1 along c). The plasmon is given for light polarised across c, where the crystal conducts best. With the transitions between bands, the lowest plasmon lies at 1.88 eV, where that polarisation's ε₁ rises through zero and ε₂, with the free electrons' part, is 4.8. With such a loss a zero counts only if its width is under a fifth of its energy, and this one's width is 0.35 eV. By axis, the lowest plasmons are: 1.88 eV across c and none under 8 eV (a zero at 1.47 eV is too damped) along c.", "Up to 8 eV, the mean ε₂ of the transitions between bands has a local peak of 22 at 2.8 eV. For light polarised across c, the ε₂ of the transitions between bands is already over 1 at 0.3 eV, the lowest energy that is looked at, so no onset is given. It is over 1 at the plasmon, so no clear window, in which it would stay under 1, opens there.", "At 633 nm, by axis, ε is 2.1 + 5.8i across c and 9.5 + 15i along c. Depending on the polarisation, it reflects 28% across c and 43% along c, a contrast of 16 points by the unrounded values.", "Between 0.5 and 5 eV, a small sphere of it in water absorbs with its most prominent peak at 1.76 eV, where its cross-section for each volume is 36 μm² per μm³ and ε is −3.6 + 3.8i for the polarisation that absorbs most. By 5 eV that cross-section has risen further, to 79. The sphere's plasmon needs ε₁ near −3.5 and a small ε₂.", "From 1.48 eV to 1.87 eV, ε₁ is negative for one polarisation and positive for another, and that is the widest of several such stretches. But to count as hyperbolic it has to be larger in size than ε₂ in both, and no such range is 0.05 eV wide. Within that stretch it comes nearest at 1.79 eV, where ε is −2.6 + 4.0i across c and 7.1 + 13i along c."]}, "run_times": {"this_property": ["r²SCAN single point with independent-particle optics (7 atoms, 640 k-points, 320-point k-mesh for the optics, 89 bands, k·p interpolation between the k-points): 54 s on 4 vCPUs (Intel Xeon)."]}}